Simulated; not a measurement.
{"formula": "CsAl3P6O20", "space_group": "Aea2", "property": "electric field gradients and quadrupole couplings", "method": {"name": "r²SCAN", "program": "dft", "known_error": "In our tests on 74 crystals, 83 quadrupole couplings of various elements lay typically 10% from the measured ones, and within 25% four times in five, though small ones can be far off."}, "notes": ["The gradients are for atoms at rest. Vzz is the tensor's principal value of largest size. A coupling is the size of eQVzz/h, for the isotope's tabulated quadrupole moment Q (Stone, IAEA, INDC(NDS)-0833, 2021). A site's number counts its element's sites in the structure's order.", "The remaining notes are on the crystal's structure and ground state.", "The gap in r²SCAN is typically 20 to 30% too narrow, by our tests."], "structure": {"cell": {"a": 12.223, "b": 13.335, "c": 10.058}, "sites": [["Cs", "4a", 0, 0, -0.0002], ["Al", "4a", 0, 0, 0.3801], ["Al", "8b", 0.2212, 0.2281, 0.5491], ["P", "8b", 0.0424, 0.3124, 0.0661], ["P", "8b", 0.1953, 0.3669, 0.2701], ["P", "8b", 0.2195, 0.0773, 0.3028], ["O", "8b", 0.0518, 0.4051, 0.9779], ["O", "8b", 0.0709, 0.2278, 0.5745], ["O", "8b", 0.0734, 0.352, 0.215], ["O", "8b", 0.1052, 0.035, 0.2703], ["O", "8b", 0.1257, 0.2344, 0.0292], ["O", "8b", 0.1961, 0.4841, 0.2975], ["O", "8b", 0.2018, 0.3152, 0.4005], ["O", "8b", 0.2216, 0.1126, 0.4446], ["O", "8b", 0.225, 0.3438, 0.6617], ["O", "8b", 0.2407, 0.1489, 0.7012]], "relaxed_in": "r²SCAN", "starting_structure": "a measured one from the Crystallography Open Database"}, "values": {"sites": {"Cs": {"Vzz_1e21_V_per_m2": 4.58, "asymmetry": 0.48, "isotope": "133Cs", "quadrupole_coupling_size_MHz": 0.38, "highest_NQR_line_MHz": 0.079}, "Al1": {"Vzz_1e21_V_per_m2": 0.58, "asymmetry": 0.71, "Vzz_axis": "at 74° to its shortest bond (to O)", "isotope": "27Al", "quadrupole_coupling_size_MHz": 2.05, "highest_NQR_line_MHz": 0.57}, "Al2": {"Vzz_1e21_V_per_m2": 0.85, "asymmetry": 0.61, "Vzz_axis": "towards a neighbouring O", "isotope": "27Al", "quadrupole_coupling_size_MHz": 3.01, "highest_NQR_line_MHz": 0.851}, "P1": {"Vzz_1e21_V_per_m2": 5.65, "asymmetry": 0.78}, "P2": {"Vzz_1e21_V_per_m2": -6.33, "asymmetry": 0.44}, "P3": {"Vzz_1e21_V_per_m2": 5.82, "asymmetry": 0.57}, "O1": {"Vzz_1e21_V_per_m2": 10.6, "asymmetry": 0.1, "isotope": "17O", "quadrupole_coupling_size_MHz": 6.53, "highest_NQR_line_MHz": 1.96}, "O2": {"Vzz_1e21_V_per_m2": 10.4, "asymmetry": 0.03, "isotope": "17O", "quadrupole_coupling_size_MHz": 6.43, "highest_NQR_line_MHz": 1.93}, "O3": {"Vzz_1e21_V_per_m2": 13.0, "asymmetry": 0.52, "isotope": "17O", "quadrupole_coupling_size_MHz": 8.07, "highest_NQR_line_MHz": 2.31}, "O4": {"Vzz_1e21_V_per_m2": 9.76, "asymmetry": 0.13, "isotope": "17O", "quadrupole_coupling_size_MHz": 6.04, "highest_NQR_line_MHz": 1.81}, "O5": {"Vzz_1e21_V_per_m2": 9.47, "asymmetry": 0.32, "isotope": "17O", "quadrupole_coupling_size_MHz": 5.86, "highest_NQR_line_MHz": 1.72}, "O6": {"Vzz_1e21_V_per_m2": 14.3, "asymmetry": 0.4, "isotope": "17O", "quadrupole_coupling_size_MHz": 8.87, "highest_NQR_line_MHz": 2.58}, "O7": {"Vzz_1e21_V_per_m2": 10.6, "asymmetry": 0.04, "isotope": "17O", "quadrupole_coupling_size_MHz": 6.54, "highest_NQR_line_MHz": 1.96}, "O8": {"Vzz_1e21_V_per_m2": 9.93, "asymmetry": 0.17, "isotope": "17O", "quadrupole_coupling_size_MHz": 6.15, "highest_NQR_line_MHz": 1.83}, "O9": {"Vzz_1e21_V_per_m2": 9.28, "asymmetry": 0.35, "isotope": "17O", "quadrupole_coupling_size_MHz": 5.75, "highest_NQR_line_MHz": 1.68}, "O10": {"Vzz_1e21_V_per_m2": 10.5, "asymmetry": 0.05, "isotope": "17O", "quadrupole_coupling_size_MHz": 6.5, "highest_NQR_line_MHz": 1.95}}}, "ground_state": {"method": "r²SCAN", "program": "dft", "energy_above_hull_meV_per_atom": 4, "magnetic_order": "none"}, "notes_on_the_results": {"notes": ["By Löwdin's projections, Al1's p orbital along the axis of Vzz holds 0.35 electrons, and the two across it 0.38 each on average; Al2's p orbital along the axis of Vzz holds 0.41 electrons, and the two across it 0.41 each on average. These counts move charge from anions to cations, so they compare only between sites with like neighbours, and to about 0.03 electron. In our tests an imbalance of under 0.2 electron followed the gradient poorly."]}, "run_times": {"this_property": ["r²SCAN single point with electric field gradients (60 atoms, 48 k-points): 32 s on 16 vCPUs (AMD EPYC).", "r²SCAN single point (60 atoms, 48 k-points): 48 s on 16 vCPUs (AMD EPYC).", "Together these used 21 vCPU-minutes."]}}